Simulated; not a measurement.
{"formula": "Cs3KV2Br9", "space_group": "C2/m", "property": "effective masses", "method": {"name": "r²SCAN+U+rVV10 without spin–orbit coupling or phonons, as the bare bands' conductivity masses, averaged over each edge's carriers at 300 K", "program": "The DFT code and BoltzTraP2 26.3.1"}, "notes": ["A carrier's mass is the harmonic mean over directions.", "The distance to the next band is the least at one k-point, among the states within 0.1 eV of the edge.", "The moments are held in their order, which a real crystal may have lost at 300 K. Another order, even of nearly the same energy, can halve or double a heavy mass.", "Values are capped at 50 mₑ. A heavier mass is only rough, and the interpolation's noise can make it far too light.", "These masses can depend strongly on the U, and with the same U two codes differed by a quarter in one of our tests. Real carriers in such a crystal may hop as small polarons, which are left out.", "The remaining notes are on the crystal's structure and ground state.", "In our tests on five chlorides and bromides, the gap in r²SCAN with a U was up to 1.5 eV too narrow.", "r²SCAN+U+rVV10 can choose the wrong magnetic order, or give one to a crystal that really has none.", "With a U, an order of the d orbitals can distort a crystal far more than it really does."], "caution": "Some of these results are doubtful; see the notes after them.", "values": {"electron_mass_mₑ": 32, "electron_masses_by_direction_mₑ": {"at 17° from [101]": 13, "along b": "over 50", "along [10−1]": "over 50"}, "electron_density_of_states_mass_mₑ": 11, "effective_density_of_conduction_states_at_300_K_per_cm3": 8.8e+20, "distance_to_the_next_conduction_band_of_its_spin_eV": 1.88, "hole_mass_mₑ": 15, "hole_masses_by_direction_mₑ": {"at 12° from [101]": 6.6, "along b": 41, "at 6° from [10−1]": 44}, "hole_density_of_states_mass_mₑ": 7.4, "effective_density_of_valence_states_at_300_K_per_cm3": 5.1e+20, "distance_to_the_next_valence_band_of_its_spin_eV": 0.43}, "structure": {"cell": {"a": 13.258, "b": 7.741, "c": 9.681, "beta": 90.42}, "sites": [["Cs", "2a", 0, 0, 0], ["Cs", "4i", 0.3325, 0, 0.3352], ["K", "2c", 0, 0, 0.5], ["V", "4i", 0.3353, 0, 0.8449], ["Br", "2b", 0, 0.5, 0], ["Br", "4e", 0.25, 0.25, 0], ["Br", "4i", 0.1787, 0, 0.696], ["Br", "8j", 0.0881, 0.2667, 0.3057]], "relaxed_in": "r²SCAN+U+rVV10 (U = 1 eV on V)", "starting_structure": "a calculated one from the Alexandria database"}, "ground_state": {"method": "r²SCAN+U+rVV10", "program": "dft", "energy_above_hull_meV_per_atom": 58, "magnetic_order": "antiferromagnetic"}, "notes_on_the_results": {"notes": ["Electrons: 12.6 mₑ at 17° from [101], 120 along b and 200 along [10−1], with a harmonic mean of 32.5. Their density-of-states mass, with all bands and valleys, is 10.7 mₑ. At the edge's own wavevector, the next band of its spin lies 1.89 eV higher. Among the states within 0.1 eV of the edge, that vertical distance falls to about 1.88 eV.", "The gap of these bands, 0.13 eV, is well under HSE06's, 0.82, but HSE06 can overstate the gaps of such compounds, so either may be the nearer.", "The real crystal may be a metal, without these band edges.", "The magnetic cell is twice as large as the crystal's primitive cell. That folds the bands, so the next band can be the same one, brought from another wavevector.", "The remaining notes are on the crystal's structure and ground state.", "The crystal's relaxation began in space group P-3m1 with 15 atoms in the primitive cell, and didn't keep that symmetry."], "on_the_method": {"known_error": "We have no test on magnets or on bands as narrow as its electrons' and holes', whose masses depend strongly on the functional and the U, and whose real carriers often hop as small polarons."}}, "run_times": {"this_property": ["r²SCAN+U+rVV10 single point with band energies, 5 runs (30 atoms, 144 k-points, spin-polarised): from 85 s (bands at 5 k-points) to 9.1 min (bands at 320 k-points) on 16 vCPUs, summing to 19 min.", "BoltzTraP2, band interpolation and Boltzmann transport (30 atoms, 4 bands, 93 irreducible k-points): 2 s on 4 vCPUs (Intel Xeon).", "Together these used 5.0 vCPU-hours."]}}